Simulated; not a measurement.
{"formula": "Sc3Co2In", "space_group": "P4/mmm", "property": "Bader charges", "method": {"name": "r²SCAN, with Bader's analysis of the density", "program": "our DFT code", "known_error": "In our tests on over 100 crystals, our DFT code's and VASP's mean charges of an element differed by 0.01 e in the median, and by about 0.3 e at most, in perchlorates, where our DFT code's match a calculation with all the electrons."}, "notes": ["Sites are numbered by element in the order of the structure's list, and are given only where an element's atoms differ by 0.05 e or more.", "A Bader charge is not an oxidation state: in a salt it's usually smaller, and in an alloy it also counts how the atoms share the space.", "Our own script averages the atoms' charges, and gives any maximum of the density on a bond between two like atoms of a non-metal or metalloid to those atoms.", "Electrons between the atoms, as in an electride, count as an atom's unless the density has a maximum there.", "The remaining notes are on the crystal's structure and ground state.", "r²SCAN can give a metal moments that are too large, or that the real one lacks, and can choose the wrong order."], "structure": {"cell": {"a": 3.228, "c": 10.332}, "sites": [["Sc", "1a", 0, 0, 0], ["Sc", "2g", 0, 0, 0.2959], ["Co", "2h", 0.5, 0.5, 0.1569], ["In", "1d", 0.5, 0.5, 0.5]], "relaxed_in": "r²SCAN", "starting_structure": "a calculated one from the Open Quantum Materials Database"}, "values": {"mean_charges_e": {"Sc": 1.41, "Co": -1.57, "In": -1.11}, "charges_of_unlike_sites_e": {"Sc1": 1.46, "Sc2": 1.39}, "mean_basin_volumes_Å3": {"Sc": 11.6, "Co": 22.0, "In": 29.0}}, "ground_state": {"method": "r²SCAN", "program": "our DFT code", "energy_above_hull_meV_per_atom": 0, "magnetic_order": "ferromagnetic"}, "run_times": {"this_property": ["Our DFT code, r²SCAN single point with Bader charges (6 atoms, 968 k-points, spin-polarised): 45 s on 4 vCPUs (AMD EPYC)."]}}